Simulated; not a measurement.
{"formula": "RbLi(BH4)2", "space_group": "Cmc2_1", "property": "relaxed structure and formation energy", "method": {"name": "r²SCAN", "program": "dft", "known_error": "On compounds other than oxides and halides in our tests, it missed measured formation enthalpies by 0.06 eV per atom and volumes by 1.6% on average. Its competing phases and elements may have used any of our builds. Put on one zero, their energies agreed within 0.13 meV per atom in nine of ten, but about one magnetic run in fifty ended in another state."}, "notes": ["The hull is built from a list of measured and predicted phases of these elements, in the same method. Most of those were relaxed by a learned potential and then loosely by DFT, which in a few left the potential's cell as it was.", "The formation energy leaves out zero-point energy, which matters with so much hydrogen.", "A label such as B1 counts that element's sites, in the structure's order.", "The formation energy is relative to bcc Rb, bcc Li, α-rhombohedral B and H₂ molecules.", "The gap in r²SCAN is typically 20 to 30% too narrow, by our tests."], "caution": "Some of these results are doubtful; see the notes after them.", "values": {"formation_energy_eV_per_atom": -0.411, "energy_above_hull_meV_per_atom": 9, "cohesive_energy_eV_per_atom": 3.19, "band_gap_eV": 6.31, "gap_is_direct": false, "least_direct_gap_eV": 6.48, "density_g_per_cm3": 1.62, "volume_Å3_per_atom": 10.44, "magnetic_order": "none", "dimensions_of_bonding": 3, "is_polar": true, "nearest_neighbours_Å": {"B–H": 1.22, "Li–H": 1.99, "Rb–H": 2.81}, "neighbours": {"Rb": "16 H at 2.81 to 3.34 Å", "Li": "8 H at 1.99 to 2.26 Å", "B1 and B2": "4 H at 1.22 Å", "H1": "1 B at 1.22 Å, 2 Li at 2.26 Å and 2 Rb at 3.31 and 3.34 Å", "H2": "1 B at 1.22 Å and 2 Rb at 3.14 Å", "H3, H4, H5 and H6": "1 B at 1.22 Å, 1 Li at 1.99 to 2.18 Å and 2 Rb at 2.81 to 3.13 Å"}, "shortest_distances_of_other_pairs_Å": {"Li–B": 2.43, "Rb–B": 3.37, "Rb–Li": 3.85}, "lowest_mixture_of_other_formulas": [{"formula": "LiBH4", "space_group": "Pnma", "share_of_atoms": 0.5, "formation_energy_eV_per_atom": -0.373, "structure_is_from": "the Materials Project"}, {"formula": "RbBH4", "space_group": "P4_2/nmc", "share_of_atoms": 0.5, "formation_energy_eV_per_atom": -0.454, "structure_is_by_analogy": true}], "energy_above_that_mixture_meV_per_atom": 3}, "structure": {"cell": {"a": 4.5, "b": 14.2, "c": 7.838}, "sites": [["Rb", "4a", 0, 0.1269, 0], ["Li", "4a", 0, 0.3961, 0.0558], ["B", "4a", 0, 0.1881, 0.5843], ["B", "4a", 0, 0.4845, 0.7778], ["H", "4a", 0, 0.102, 0.5759], ["H", "4a", 0, 0.2218, 0.4412], ["H", "4a", 0, 0.4306, 0.3028], ["H", "4a", 0, 0.4692, 0.6246], ["H", "8b", 0.2191, 0.2133, 0.6648], ["H", "8b", 0.2239, 0.4505, 0.839]], "relaxed_in": "r²SCAN", "before_relaxation": {"source": "a calculated one from the Materials Cloud three-dimensional crystals database, as copied in the data set Massive Atomic Diversity", "space_group": "Cmc2_1", "cell": {"a": 4.42, "b": 14.174, "c": 7.728}, "sites": [["Rb", "4a", 0, 0.127, 0], ["Li", "4a", 0, 0.3951, 0.052], ["B", "4a", 0, 0.1892, 0.5816], ["B", "4a", 0, 0.4861, 0.7763], ["H", "4a", 0, 0.1025, 0.5681], ["H", "4a", 0, 0.2254, 0.4371], ["H", "4a", 0, 0.4282, 0.3023], ["H", "4a", 0, 0.4706, 0.6196], ["H", "8b", 0.2245, 0.2134, 0.6657], ["H", "8b", 0.2305, 0.4517, 0.8385]]}}, "notes_on_the_results": {"notes": ["A learned potential took the relaxation's first steps, and DFT finished it. Its relaxation looked for no distortion of lower symmetry, except any that an order of spins or orbitals brings. A separate calculation of its harmonic phonons, in the same method, gave an imaginary mode. That may mean that the crystal would distort at 0 K. These values are for the structure as given.", "Through its 8 H, Li shares edges with 4 B, and corners with 2 Li. Through its 4 H, each B shares edges with 2 Li. That count leaves out Rb.", "The crystal lies 9 meV per atom above another structure of this formula, one built by analogy with a form of KLiB₂H₈, in space group Pnma. That structure has a formation energy of −0.419 eV per atom and 10.5 Å³ per atom, and is listed with 48 atoms in its primitive cell. On its own mesh of k-points, that structure's gap is 6.4 eV in r²SCAN.", "No moments survive from a start with parallel spins.", "The band gap is indirect, from a point near k = (0.5, 0, 0) to the zone-boundary point k = (0, 1, 0). The least direct gap lies at a point near k = (0, 1, 0.12). Here k is in the reciprocal axes of the conventional cell."]}, "run_times": {"relaxation_and_ground_state": ["The learned potential PET-MAD, first guess at the structure, which DFT may not use (24 atoms): 12 s on 4 vCPUs (AMD EPYC).", "r²SCAN single point, 2 runs (24 atoms): 14 s (160 k-points) and 16 s (45 k-points, spin-polarised) on 4 vCPUs (AMD EPYC).", "r²SCAN relaxation (24 atoms, 45 k-points, 5 steps): 6 s on 16 vCPUs (AMD EPYC).", "r²SCAN single point with band energies (24 atoms, 45 k-points, bands at 71 k-points): 9 s on 16 vCPUs (AMD EPYC).", "r²SCAN single point with band energies, 2 runs (24 atoms, 45 k-points): 12 s (bands at 18 k-points) and 14 s (bands at 25 k-points) on 4 vCPUs (AMD EPYC).", "Together these used 8.5 vCPU-minutes."]}}